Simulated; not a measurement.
{"formula": "MnTi4S8", "space_group": "C2/m", "property": "Bader charges", "method": {"name": "r²SCAN, with Bader's analysis of the density", "program": "our DFT code", "known_error": "In our tests on over 100 crystals, our DFT code's and VASP's mean charges of an element differed by 0.01 e in the median, and by about 0.3 e at most, in perchlorates, where our DFT code's match a calculation with all the electrons."}, "notes": ["Sites are numbered by element in the order of the structure's list, and are given only where an element's atoms differ by 0.05 e or more.", "A Bader charge is not an oxidation state: in a salt it's usually smaller, and in an alloy it also counts how the atoms share the space.", "Our own script averages the atoms' charges, and gives any maximum of the density on a bond between two like atoms of a non-metal or metalloid to those atoms.", "Electrons between the atoms, as in an electride, count as an atom's unless the density has a maximum there.", "The remaining notes are on the crystal's structure and ground state.", "Without a U, r²SCAN can turn an insulating sulfide or selenide with moments into a metal, as r²SCAN did GaV₄S₈ in our tests, though most such metals had no gap in HSE06 either.", "r²SCAN can give a metal moments that are too large, or that the real one lacks, and can choose the wrong order."], "caution": "The crystal's structure or ground state is in some doubt; see the notes after the results.", "values": {"mean_charges_e": {"Mn": 1.32, "Ti": 1.8, "S": -1.06}, "charges_of_unlike_sites_e": {"Ti1": 1.83, "Ti2": 1.78, "Ti3": 1.76, "Ti4": 1.82, "S1": -1.08, "S2": -1.0, "S3": -0.98, "S4": -1.1, "S5": -1.09, "S6": -1.08}, "mean_basin_volumes_Å3": {"Mn": 11.1, "Ti": 9.0, "S": 25.0}}, "structure": {"cell": {"a": 12.739, "b": 6.861, "c": 11.896, "beta": 108.04}, "sites": [["Mn", "2a", 0, 0, 0], ["Mn", "2d", 0, 0.5, 0.5], ["Ti", "4e", 0.25, 0.25, 0], ["Ti", "4f", 0.25, 0.25, 0.5], ["Ti", "4i", 0.2494, 0, 0.741], ["Ti", "4i", 0.2504, 0, 0.2495], ["S", "4i", 0.1326, 0, 0.8776], ["S", "4i", 0.1352, 0, 0.378], ["S", "4i", 0.3655, 0, 0.1214], ["S", "4i", 0.371, 0, 0.6234], ["S", "8j", 0.1299, 0.2497, 0.6271], ["S", "8j", 0.132, 0.2498, 0.128]], "relaxed_in": "r²SCAN", "starting_structure": "a calculated one from the Alexandria database"}, "ground_state": {"method": "r²SCAN", "program": "our DFT code", "energy_above_hull_meV_per_atom": 27, "magnetic_order": "ferrimagnetic", "kind_of_order_is_decided_in_this_method": false}, "notes_on_the_results": {"notes": ["The remaining notes are on the crystal's structure and ground state.", "The crystal's relaxation began in space group R-3m with 13 atoms in the primitive cell, and didn't keep that symmetry.", "The crystal lies 27 meV per atom above another structure of this formula, one built by analogy with a form of FeTi₄S₈, in space group C2/m too but with its atoms arranged differently.", "The magnetic order is undecided, since the runs disagree on how the lowest states rank.", "Against the structure on which the magnetic orders were first compared, the lowest one's relaxation shifts atoms by up to 0.11 Å."]}, "run_times": {"this_property": ["Our DFT code, r²SCAN single point with Bader charges (26 atoms, 256 k-points, spin-polarised): 2.2 min on 16 vCPUs (AMD EPYC)."]}}